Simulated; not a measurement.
{"formula": "Sr6Co4O13", "space_group": "C2/m", "property": "Bader charges", "method": {"name": "r²SCAN+U (U = 2.3 eV on Co), with Bader's analysis of the density", "program": "our DFT code", "known_error": "In our tests on over 100 crystals, our DFT code's and VASP's mean charges of an element differed by 0.01 e in the median, and by about 0.3 e at most, in perchlorates, where our DFT code's match a calculation with all the electrons."}, "notes": ["Sites are numbered by element in the order of the structure's list, and are given only where an element's atoms differ by 0.05 e or more.", "A Bader charge is not an oxidation state: in a salt it's usually smaller, and in an alloy it also counts how the atoms share the space.", "Our own script averages the atoms' charges, and gives any maximum of the density on a bond between two like atoms of a non-metal or metalloid to those atoms.", "The remaining notes are on the crystal's structure and ground state.", "In our tests on oxides, the gap in r²SCAN with a U missed measured ones by 0.5 eV on average, and was about as often too wide as too narrow.", "r²SCAN+U can choose the wrong magnetic order, or give one to a crystal that really has none.", "With a U, an order of the d orbitals can distort a crystal far more than it really does."], "values": {"mean_charges_e": {"Sr": 1.6, "Co": 1.66, "O": -1.25}, "charges_of_unlike_sites_e": {"Co1": 1.61, "Co2": 1.71, "O1": -1.17, "O2": -1.28, "O3": -1.32, "O4": -1.25, "O5": -1.23}, "mean_basin_volumes_Å3": {"Sr": 16.0, "Co": 7.8, "O": 13.3}}, "structure": {"cell": {"a": 19.788, "b": 5.513, "c": 5.505, "beta": 90.24}, "sites": [["Sr", "2a", 0, 0, 0], ["Sr", "2d", 0, 0.5, 0.5], ["Sr", "4i", 0.1798, 0, 0.9985], ["Sr", "4i", 0.3227, 0, 0.4998], ["Co", "4i", 0.1061, 0, 0.5001], ["Co", "4i", 0.4054, 0, 0.0017], ["O", "2b", 0, 0.5, 0], ["O", "4i", 0.1998, 0, 0.4994], ["O", "4i", 0.311, 0, 0.0011], ["O", "8j", 0.0887, 0.2343, 0.7352], ["O", "8j", 0.0907, 0.2346, 0.2628]], "relaxed_in": "r²SCAN+U (U = 2.3 eV on Co)", "starting_structure": "a calculated one from the Materials Project"}, "ground_state": {"method": "r²SCAN+U", "program": "our DFT code", "energy_above_hull_meV_per_atom": 19, "magnetic_order": "antiferromagnetic", "kind_of_order_is_decided_in_this_method": false}, "notes_on_the_results": {"notes": ["The remaining notes are on the crystal's structure and ground state.", "The crystal's structure is within 0.1 Å of space group Cmmm.", "The crystal's relaxation began in space group Cmmm with 23 atoms in the primitive cell, and didn't keep that symmetry."]}, "run_times": {"this_property": ["Our DFT code, r²SCAN+U single point with Bader charges (46 atoms, 64 k-points, spin-polarised): 1.8 min on 16 vCPUs (AMD EPYC)."]}}